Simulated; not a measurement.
{"formula": "RuRh6Pt", "space_group": "P4/mmm", "property": "optical response and colour of a metal", "method": {"name": "r²SCAN", "program": "dft", "known_error": "In our tests on 21 metals, its reflectance near 633 nm missed the measured one by 4 percentage points in the median, but by 19 to 28 in copper, TiN and AuAl₂, and in an earlier test by 38 in VN."}, "notes": ["The spectrum is that of independent particles, without local fields or spin–orbit coupling. The free electrons' damping isn't calculated, but taken as 0.1 eV. The transitions between bands are smeared by 0.1 eV, and their lifetimes, which would smooth peaks and dips, are left out.", "A reflectance is a flat surface's at normal incidence, and the colour is that of its mirror reflection in daylight. They and ε are means over polarisations. The film is free-standing and has that mean ε, and the sunlight is AM1.5G. The sphere is far smaller than the wavelength, and a value for a range is a mean over photon energy. The dip is the lowest clear local minimum from 390 to 750 nm, and its place is only rough.", "The lowest plasmon is taken as the first energy at which ε₁ rises through zero with an ε₂ under 2, or under 5 if that zero is sharp. The strongest peak of energy loss can lie far higher. Over 8 eV ε₁ often grazes zero, so the plasmon can be many eV wide, and another zero could have counted. Its energy hasn't been tested against measurement."], "values": {"unscreened_plasma_energy_of_free_electrons_eV": 7.67, "least_unscreened_plasma_energy_over_polarisations_eV": 6.81, "polarisation_of_plasmon_and_onset": "across c", "lowest_plasmon_eV": 9.06, "interband_onset_eV": null, "reflectance_percent": {"450 nm": 77, "550 nm": 81, "633 nm": 82, "650 nm": 82}, "permittivity_at_633_nm": {"ε1": -37, "ε2": 34}, "dip_in_reflectance": {"wavelength_nm": 400, "reflectance_percent": 75}, "interband_ε2": {"0.5 eV": 222, "0.75 eV": 116, "1 eV": 69, "1.25 eV": 54, "1.5 eV": 47, "2 eV": 31, "3 eV": 17, "5 eV": 3.9}, "plasmonic_quality_−ε1/ε2_at_633_nm": 1.1, "colour_CIELAB": {"L*": 92, "a*": 0, "b*": 3, "C*": 3}, "sunlight_absorbed_by_an_opaque_piece_percent": 17, "daylight_through_a_10_nm_film_percent": 10, "width_of_hyperbolic_range_eV": 0.0, "absorption_of_a_small_sphere_in_water_um2_per_um3": {"400 to 700 nm": 6.3, "700 to 1350 nm": 1.4}, "mean_interband_ε2_from_800_to_2500_nm": 89}, "structure": {"cell": {"a": 3.81, "c": 7.646}, "sites": [["Ru", "1a", 0, 0, 0], ["Rh", "1c", 0.5, 0.5, 0], ["Rh", "1d", 0.5, 0.5, 0.5], ["Rh", "4i", 0, 0.5, 0.2436], ["Pt", "1b", 0, 0, 0.5]], "relaxed_in": "r²SCAN", "starting_structure": "a calculated one from the Alexandria database"}, "ground_state": {"method": "r²SCAN", "program": "dft", "energy_above_hull_meV_per_atom": 6, "magnetic_order": "none"}, "notes_on_the_results": {"notes": ["The free electrons' plasma energy is 7.67 eV (8.1 across c and 6.8 along c). The plasmon is given for light polarised across c, where the crystal conducts best. With the transitions between bands, the lowest plasmon lies at 9.06 eV, where that polarisation's ε₁ rises through zero and ε₂, with the free electrons' part, is 1.5.", "For light polarised across c, the ε₂ of the transitions between bands is already over 1 at 0.3 eV, the lowest energy that is looked at, so no onset is given. A clear window, in which it stays under 1 just above the plasmon, is looked for only where the plasmon lies under 5 eV.", "The absorption of a small sphere of it in water has no strong, clear peak between 0.5 and 5 eV, but rises to 84 μm² per μm³ by 5 eV. The sphere's plasmon needs ε₁ near −3.5 and a small ε₂."]}, "run_times": {"this_property": ["r²SCAN single point with independent-particle optics (8 atoms, 512 k-points, 147 bands, k·p interpolation between the k-points): 2.2 min on 4 vCPUs (AMD EPYC)."]}}